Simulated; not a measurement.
{"formula": "WFePt6", "space_group": "C2/m", "property": "relaxed structure and formation energy", "method": {"name": "r²SCAN", "program": "our DFT code", "known_error": "On magnetic metals in our tests, it missed measured formation enthalpies by 0.08 eV per atom and volumes by 2% on average. Its competing phases and elements may have used any of our builds. Put on one zero, their energies agreed within 0.13 meV per atom in nine of ten, but about one magnetic run in fifty ended in another state."}, "notes": ["A learned potential took the relaxation's first steps, and DFT finished it. No distortion of lower symmetry was looked for, except any that an order of spins or orbitals brings, so the crystal may be unstable against one.", "The values with spin–orbit coupling rest on a further run, with no atom moved and the spins started along c. All the others leave it out. In our tests on six compounds, our DFT code and VASP differed by 0.01 eV per atom on average in the coupling's effect on the formation energy.", "The hull is built from a list of measured and predicted phases of these elements, in the same method. Most of those were relaxed by a learned potential and then loosely by DFT, which in a few left the potential's cell as it was.", "In our tests the cohesive energies of 22 transition metals missed by 0.4 eV per atom on average, and a compound carries its elements' errors in proportion.", "The states at the Fermi level are averaged over about 0.1 eV.", "A label such as Pt1 counts that element's sites, in the structure's order.", "The formation energy is relative to bcc W, ferromagnetic bcc Fe and fcc Pt.", "Our list of phases has no other structure of this formula, so none was compared.", "r²SCAN puts the magnetic metals Cr, Fe and Co too low in energy beside many of their compounds, so one that has been made can seem unstable, most of all where that element is among its competing phases. In our tests, the formation energies of CoSb, Co₂P, Zr₂Co, HfCo₂, FeGe, FeSi and Cr₃Si lay about 0.1 to 0.2 eV per atom above measured ones, but those of Pt's alloys with Cr or Fe (CrPt₃, FePt, FePt₃ and Fe₃Pt) lay about as far below.", "r²SCAN can give a metal moments that are too large, or that the real one lacks, and can choose the wrong order."], "structure": {"cell": {"a": 8.786, "b": 3.903, "c": 7.815, "beta": 116.56}, "sites": [["W", "2a", 0, 0, 0], ["Fe", "2c", 0, 0, 0.5], ["Pt", "4i", 0.2511, 0, 0.3762], ["Pt", "4i", 0.2487, 0, 0.8744], ["Pt", "4i", 0.4975, 0, 0.7543]], "relaxed_in": "r²SCAN", "before_relaxation": {"source": "a calculated one from the Alexandria database", "space_group": "C2/m", "cell": {"a": 8.876, "b": 3.925, "c": 7.838, "beta": 116.28}, "sites": [["W", "2a", 0, 0, 0], ["Fe", "2c", 0, 0, 0.5], ["Pt", "4i", 0.2495, 0, 0.3757], ["Pt", "4i", 0.2498, 0, 0.8746], ["Pt", "4i", 0.4984, 0, 0.7521]]}}, "values": {"formation_energy_eV_per_atom": -0.276, "energy_above_hull_meV_per_atom": 24, "cohesive_energy_eV_per_atom": 6.12, "band_gap_eV": 0.0, "states_at_fermi_level_per_eV_per_atom": 0.6, "unenhanced_sommerfeld_coefficient_mJ_per_K2_per_mol_of_atoms": 1.42, "density_g_per_cm3": 19.53, "volume_Å3_per_atom": 14.99, "magnetic_order": "ferromagnetic", "kind_of_order_is_decided_in_this_method": true, "net_moment_μB_per_formula_unit": 4.24, "formation_energy_with_spin_orbit_eV_per_atom": -0.254, "band_gap_with_spin_orbit_eV": 0.0, "states_at_fermi_level_with_spin_orbit_per_eV_per_atom": 0.64, "dimensions_of_bonding": 3, "is_polar": false, "nearest_neighbours_Å": {"W–Pt": 2.73, "Pt–Pt": 2.74, "Fe–Pt": 2.76}, "neighbours": {"W": "12 Pt (4 at 2.73, 2 at 2.77 and 6 at 2.78 Å) [cuboctahedron]", "Fe": "12 Pt (6 at 2.76, 2 at 2.78 and 4 at 2.79 Å) [cuboctahedron]", "Pt1": "8 Pt at 2.75 to 2.82 Å, 3 Fe (2 at 2.76 and 1 at 2.78 Å) and 1 W at 2.78 Å [cuboctahedron]", "Pt2": "8 Pt at 2.74 to 2.78 Å, 1 Fe at 2.76 Å and 3 W (1 at 2.77 and 2 at 2.78 Å) [cuboctahedron]", "Pt3": "2 W at 2.73 Å, 8 Pt at 2.74 to 2.82 Å and 2 Fe at 2.79 Å [cuboctahedron]"}, "shortest_distances_of_other_pairs_Å": {"W–W": 3.9, "Fe–Fe": 3.9, "W–Fe": 3.91}, "lowest_mixture_of_other_formulas": [{"formula": "FePt3", "space_group": "Pm-3m", "share_of_atoms": 0.5, "formation_energy_eV_per_atom": -0.297, "structure_is_from": "the Materials Project"}, {"formula": "WPt4", "space_group": "I4/m", "share_of_atoms": 0.312, "formation_energy_eV_per_atom": -0.276, "structure_is_by_analogy": true}, {"formula": "WPt2", "space_group": "Immm", "share_of_atoms": 0.188, "formation_energy_eV_per_atom": -0.348, "structure_is_from": "the Materials Project"}], "energy_above_that_mixture_meV_per_atom": 24}, "run_times": {"relaxation_and_ground_state": ["The learned potential PET-OMat, first guess at the structure, which DFT may not use (8 atoms): 9 s on 4 vCPUs (Intel Xeon).", "Our DFT code, r²SCAN single point, 2 runs (8 atoms): 14 s (100 k-points, spin-polarised) and 18 s (400 k-points, light settings) on 4 vCPUs (AMD EPYC).", "Our DFT code, r²SCAN single point, 15 runs (spin-polarised): from 5 s (8 atoms, 400 k-points, light settings) to 78 s (32 atoms, 144 k-points, light settings) on 16 vCPUs (AMD EPYC), summing to 6.5 min.", "Our DFT code, r²SCAN relaxation (8 atoms, 375 k-points, spin-polarised, 5 steps): 20 s on 16 vCPUs (AMD EPYC).", "Our DFT code, r²SCAN single point with band energies (8 atoms, 810 k-points, bands at 546 k-points, spin-polarised): 27 s on 16 vCPUs (AMD EPYC).", "Our DFT code, r²SCAN single point with density of states (8 atoms, 192 k-points, 1,536-point k-mesh for the density of states, spin-polarised): 16 s on 16 vCPUs (AMD EPYC).", "Our DFT code, r²SCAN+SOC single point with density of states (8 atoms, 192 k-points, 1,536-point k-mesh for the density of states): 59 s on 16 vCPUs (AMD EPYC).", "Together these used 2.3 vCPU-hours."]}}